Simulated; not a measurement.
{"formula": "MnPd3Cu3", "space_group": "P6_3/m", "property": "magnetic ground state among collinear orders", "method": {"name": "r²SCAN", "program": "dft", "known_error": "On metals of V to Ni other than oxides and halides in our tests, it told rightly whether a magnet has a net moment or is an antiferromagnet in 82 of 96, made strong magnets' net moments 14% too large on average, and gave moments to 13 of 22 that have no magnetic order. Its competing phases and elements may have used any of our builds. Put on one zero, their energies agreed within 0.13 meV per atom in nine of ten, but about one magnetic run in fifty ended in another state."}, "notes": ["The moments are spins alone, and a site's is that within a sphere whose radius is about 0.4 of its atom's shortest bond.", "Moments that are too large can reverse the polarisation's sign, as they do in iron.", "In our tests r²SCAN made most magnetic metals' net moments too large, a few by over half. A weak moment can be several times too large, and even a large one may not be real."], "caution": "Some of these results are doubtful; see the notes after them.", "structure": {"cell": {"a": 7.017, "c": 4.437}, "sites": [["Mn", "2c", "1/3", "2/3", 0.25], ["Pd", "6h", 0.0479, 0.2531, 0.25], ["Cu", "6h", 0.4789, 0.3769, 0.25]], "relaxed_in": "r²SCAN", "starting_structure": "a calculated one from the Alexandria database"}, "values": {"magnetic_order": "ferromagnetic", "kind_of_order_is_decided_in_this_method": true, "net_moment_μB_per_formula_unit": 4.62, "magnetisation_T": 0.57, "site_moments_μB": {"Mn": 4.02, "Pd": 0.12, "Cu": 0.04}, "spin_polarisation_at_fermi_level_percent": -17, "list_of_orders": [{"order": "parallel spins", "energy_meV_per_magnetic_atom": 0}, {"order": "spins opposed in none of the Mn–Mn pairs at 4.44 Å, 1/3 at 4.62 Å and 2/3 at 7.02 Å", "energy_meV_per_magnetic_atom": 8.8}, {"order": "spins opposed in none of the Mn–Mn pairs at 4.44 Å, 2/3 at 4.62 Å and 2/3 at 7.02 Å", "energy_meV_per_magnetic_atom": 27}, {"order": "spins opposed in all of the Mn–Mn pairs at 4.44 Å, half at 4.62 Å and 2/3 at 7.02 Å", "energy_meV_per_magnetic_atom": 33}]}, "ground_state": {"method": "r²SCAN", "program": "dft", "energy_above_hull_meV_per_atom": 88}, "notes_on_the_results": {"notes": ["By their coarse meshes of k-points, the list's energies can be several meV off.", "The polarisation is averaged over about 0.1 eV, and is negative since it favours the minority spin.", "This is the lowest state found from six collinear starts. The list's distances and energies, per Mn, are from rougher runs with fewer k-points, on the structure relaxed from parallel spins. With the full k-points, and relaxed only where that promised a gain, the best other state lies 12.7 meV per Mn higher. The list leaves out further states, from +40 up."]}}